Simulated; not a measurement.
{"material": "amorphous SiO₂/largely crystalline HfO₂ with an oxide layer of 75% Yb and 25% Be", "family": "dipole layers between amorphous silica and largely crystalline hafnia", "design": {"dopant": "Be", "codopant": "Yb", "share": 75}, "added_cations_1e14_per_cm2": {"Be": 1.81, "Yb": 5.44}, "method": "Learned potentials made this structure. NEP89 quenched the two films, and PET-MAD relaxed them, and then, with every mass set to 25 u, melted the middle of the stack at 5000 K, held it at 3200 K for 4.5 ps, cooled it to 1400 K in 9 ps and then to 100 K, and relaxed it. r²SCAN in VASP at 420 eV (PAW, Γ point, dipole correction) then relaxed it for up to 12 steps, towards 0.12 eV/Å. Atoms tagged 0 stayed where the potentials put them, and those tagged 2 moved as one body. A threshold shift is the vacuum step of a blank, which is the same stack with a layer of HfO₂, less this stack's. The learned potential is poor for open 4f shells, so it melted Lu in place of Yb, and only the DFT relaxation tells the two apart. There Yb is trivalent, with its 4f electrons held in the core, so their levels are left out of the gap. Our DFT code has no PAW file of Eu, Gd or Yb with 4f in the core, so VASP calculated these cells. The undoped ones are our DFT code's.", "check_against_measurements": "This method missed its check: for six elements, differences between mean shifts were 0.32 V off, where 0.25 was allowed and predicting no change gives 0.44. That supports a large change's direction, and not its size. The other quantities are unchecked. No measured shift was compared for Be. No measured shift was compared for Yb.", "limits": "There is no silicon channel, gate metal or fixed charge, and the layer was put at the interface by hand. The potentials have no explicit long-range electrostatics. PET-MAD's energies favour large dipoles more than r²SCAN's do, so it probably exaggerates differences between layers. The slab's free faces can set its gap. The melt's height is fixed by an assumed volume for each oxide, which the added thickness mostly repeats.", "note": "This is one small glass. Its step scatters from glass to glass by 0.6 to 1.2 V, depending on the layer, so only the mean of many is a prediction. A state's shares are of its weight inside VASP's PAW spheres, and another division would give other shares.", "zero_of_the_shifts": "The blank only adds HfO₂ to HfO₂, which should shift nothing, yet its vacuum step lies 0.26 ± 0.05 V from that of the stack with no layer, for an unknown cause. So the zero of these shifts is unsure by about that much, and those from the blank were mostly more negative than the measured ones.", "threshold_shift_of_all_cells_V": {"mean": -0.31, "standard_error": 0.082, "cells": 125, "mean_from_the_stack_with_no_layer": -0.051}, "r2SCAN": {"vacuum_step_hafnia_less_silica_eV": 0.582, "slab_gap_eV": 2.204, "highest_filled_state_shares": {"O": 0.94, "Si": 0.0, "Hf": 0.06, "Yb": 0.0, "Be": 0.0}, "lowest_empty_state_shares": {"O": 0.59, "Si": 0.35, "Hf": 0.0, "Yb": 0.04, "Be": 0.02}, "threshold_shift_V": -2.488, "largest_force_left_eV_per_angstrom": 0.085, "dopants": {"Be": {"effective_coordination_number": 2.73, "oxygen_bond_angstrom": 1.523, "share_of_its_oxygens_on_Si": 0.83, "share_of_its_oxygens_on_Hf": 0.17}, "Yb": {"effective_coordination_number": 5.33, "oxygen_bond_angstrom": 2.211, "share_of_its_oxygens_on_Si": 0.38, "share_of_its_oxygens_on_Hf": 0.72}}, "Si_O_Si_bridges": 40, "oxygens_on_one_Si": 15, "O_O_bonds": 0}, "structure_from_the_learned_potentials": {"cell_angstrom": [10.5, 10.5, 29.0], "elements": "O O O O O Si O Si O O O O Si O Si O Si O Si O O O O Si O Si Si Si O Si O O O Si O Si Si O Si Si O O Si O O Si O Si O O O O O O O Si Si O O O O Si O O O O O O Si O O Si O Hf O O O O Hf Hf O O Hf O O Hf O O Hf O Hf O O O O O Hf O Hf O O O O O O O Hf O O O Hf Hf Hf O O Hf O Hf Hf O O O Hf Hf Hf O O O O O O Hf Hf Hf O O Hf O O O O O O Hf O Yb O O Be O O O O Yb O Yb Yb Yb Be O O Yb O", "tags": "0001011101010110011000000001011011100000001011011100110001011111101111011222212112112211212122221211222212212112211212122211112221121112111112121111111111111111111", "positions_angstrom": [[1.98, 3.914, 8.097], [7.871, 2.614, 8.215], [5.545, 5.747, 6.719], [5.17, 8.205, 10.654], [4.013, 0.08, 6.139], [2.048, 4.544, 11.26], [1.995, 5.398, 12.677], [0.728, 6.115, 13.506], [9.98, 6.447, 5.337], [2.054, 9.588, 19.227], [4.756, 4.007, 8.487], [5.221, 2.878, 11.092], [0.583, 4.335, 8.827], [7.124, 9.771, 9.958], [3.3, 9.388, 14.135], [0.914, 9.46, 9.077], [7.845, 2.907, 6.6], [8.476, 4.099, 10.331], [1.921, 0.09, 9.57], [8.814, 4.104, 6.079], [8.344, 1.584, 5.765], [6.611, 7.559, 8.396], [1.002, 4.284, 5.684], [5.262, 9.753, 6.755], [1.362, 9.98, 6.563], [8.335, 0.04, 6.287], [10.143, 5.045, 6.178], [7.335, 0.859, 13.999], [5.351, 8.254, 6.132], [4.892, 7.919, 12.264], [9.307, 9.395, 11.384], [2.798, 0.661, 8.391], [8.014, 6.375, 11.752], [8.149, 10.455, 11.033], [7.503, 0.198, 12.503], [9.176, 7.733, 5.976], [5.084, 4.227, 6.917], [10.095, 8.07, 7.272], [2.203, 3.553, 6.509], [0.196, 9.522, 7.628], [6.27, 3.27, 6.349], [4.989, 9.603, 8.342], [5.755, 3.123, 12.654], [9.394, 0.018, 7.542], [8.674, 1.375, 10.424], [4.884, 4.186, 10.104], [2.123, 1.965, 6.204], [2.796, 6.708, 15.618], [6.115, 8.319, 13.26], [3.578, 8.036, 15.043], [6.756, 10.362, 6.626], [8.835, 9.25, 5.358], [3.584, 8.967, 12.588], [4.656, 9.675, 17.345], [10.26, 2.956, 9.0], [2.582, 0.539, 6.791], [6.294, 7.138, 6.849], [1.86, 0.396, 11.078], [7.734, 7.048, 6.168], [10.368, 8.094, 17.49], [7.173, 3.931, 12.488], [7.471, 4.991, 11.256], [6.114, 5.192, 10.369], [1.286, 6.593, 14.989], [1.833, 3.004, 11.528], [10.331, 5.324, 7.78], [4.66, 3.971, 13.46], [0.91, 5.082, 10.218], [8.756, 2.731, 9.551], [7.135, 10.213, 15.124], [3.7, 4.014, 6.101], [5.996, 8.75, 9.382], [7.305, 5.945, 18.923], [1.781, 7.416, 22.135], [5.279, 0.733, 23.663], [0.031, 1.047, 21.836], [5.278, 3.54, 23.6], [10.056, 10.374, 19.282], [8.782, 2.166, 22.13], [0.17, 0.849, 15.103], [2.877, 6.84, 17.212], [1.779, 0.734, 23.658], [3.38, 6.357, 19.042], [1.685, 0.8, 16.626], [5.283, 8.794, 23.609], [5.282, 7.417, 22.139], [4.656, 4.856, 19.4], [1.795, 2.226, 20.079], [3.532, 10.082, 23.234], [3.432, 1.225, 18.57], [0.033, 10.084, 23.232], [6.094, 1.904, 13.689], [3.531, 1.048, 21.842], [8.782, 5.981, 23.66], [5.276, 5.98, 23.662], [7.035, 8.825, 21.657], [1.246, 0.871, 18.702], [0.031, 6.3, 21.84], [9.045, 3.838, 14.775], [5.345, 2.412, 19.99], [1.78, 5.98, 23.656], [3.531, 6.3, 21.84], [1.777, 3.541, 23.595], [7.03, 6.301, 21.847], [1.809, 9.905, 14.331], [3.524, 3.57, 21.645], [0.028, 4.83, 23.225], [6.715, 10.051, 19.181], [0.031, 8.821, 21.654], [8.917, 7.764, 20.021], [0.274, 8.454, 19.406], [3.527, 4.83, 23.226], [5.28, 2.166, 22.133], [4.284, 2.617, 16.46], [1.772, 7.081, 19.972], [7.032, 10.083, 23.238], [8.184, 2.59, 19.699], [1.78, 2.165, 22.127], [3.728, 0.808, 16.538], [1.784, 8.792, 23.604], [8.78, 3.542, 23.599], [0.026, 3.571, 21.642], [0.577, 3.867, 17.266], [7.063, 8.085, 19.377], [9.092, 8.823, 16.187], [8.241, 7.299, 15.137], [7.029, 3.574, 21.647], [7.031, 1.051, 21.849], [8.783, 8.793, 23.612], [7.473, 8.168, 17.371], [3.513, 5.42, 14.995], [7.029, 4.831, 23.231], [6.743, 3.97, 19.448], [3.522, 3.12, 19.484], [4.352, 10.404, 14.781], [8.786, 0.734, 23.66], [7.517, 5.896, 16.861], [7.316, 4.617, 15.122], [9.465, 4.843, 16.641], [0.166, 7.416, 12.77], [10.393, 2.38, 18.176], [3.54, 8.824, 21.653], [4.989, 7.683, 19.736], [8.782, 7.42, 22.14], [10.066, 5.01, 13.61], [5.77, 8.585, 15.737], [2.25, 4.438, 18.375], [0.443, 1.174, 13.08], [1.331, 1.739, 12.03], [4.428, 6.455, 12.58], [9.768, 9.533, 14.349], [8.628, 1.823, 14.432], [5.693, 6.416, 16.334], [0.576, 9.49, 12.575], [0.358, 2.919, 15.498], [4.301, 9.893, 19.462], [8.351, 0.889, 18.564], [5.244, 4.269, 15.679], [3.848, 5.339, 13.409], [6.679, 3.952, 17.473], [9.392, 0.298, 16.643], [8.281, 7.921, 13.065], [3.481, 4.805, 10.581]]}, "structure_after_r2SCAN": {"cell_angstrom": [10.5, 10.5, 29.0], "elements": "O O O O O Si O Si O O O O Si O Si O Si O Si O O O O Si O Si Si Si O Si O O O Si O Si Si O Si Si O O Si O O Si O Si O O O O O O O Si Si O O O O Si O O O O O O Si O O Si O Hf O O O O Hf Hf O O Hf O O Hf O O Hf O Hf O O O O O Hf O Hf O O O O O O O Hf O O O Hf Hf Hf O O Hf O Hf Hf O O O Hf Hf Hf O O O O O O Hf Hf Hf O O Hf O O O O O O Hf O Yb O O Be O O O O Yb O Yb Yb Yb Be O O Yb O", "tags": "0001011101010110011000000001011011100000001011011100110001011111101111011222212112112211212122221211222212212112211212122211112221121112111112121111111111111111111", "positions_angstrom": [[1.98, 3.914, 8.097], [7.871, 2.614, 8.215], [5.545, 5.747, 6.719], [5.192, 8.224, 10.625], [4.013, 0.08, 6.139], [2.034, 4.593, 11.235], [1.937, 5.446, 12.634], [0.64, 6.185, 13.398], [9.98, 6.447, 5.337], [1.885, 9.875, 19.013], [4.756, 4.007, 8.487], [5.184, 2.94, 11.035], [0.583, 4.335, 8.827], [7.111, 9.837, 9.866], [3.227, 9.533, 13.971], [0.914, 9.46, 9.077], [7.845, 2.907, 6.6], [8.471, 4.212, 10.251], [1.938, 0.079, 9.573], [8.814, 4.104, 6.079], [8.344, 1.584, 5.765], [6.611, 7.559, 8.396], [1.002, 4.284, 5.684], [5.262, 9.753, 6.755], [1.362, 9.98, 6.563], [8.335, 0.04, 6.287], [10.143, 5.045, 6.178], [7.274, 0.91, 13.875], [5.351, 8.254, 6.132], [4.826, 7.985, 12.216], [9.303, 9.461, 11.221], [2.798, 0.661, 8.391], [7.956, 6.491, 11.676], [8.124, 10.507, 10.954], [7.469, 0.123, 12.438], [9.176, 7.733, 5.976], [5.084, 4.227, 6.917], [10.095, 8.07, 7.272], [2.203, 3.553, 6.509], [0.196, 9.522, 7.628], [6.27, 3.27, 6.349], [4.989, 9.603, 8.342], [5.723, 3.202, 12.583], [9.394, 0.018, 7.542], [8.581, 1.481, 10.449], [4.852, 4.253, 10.084], [2.123, 1.965, 6.204], [2.683, 6.828, 15.491], [6.023, 8.363, 13.243], [3.408, 8.154, 14.854], [6.756, 10.362, 6.626], [8.835, 9.25, 5.358], [3.547, 9.081, 12.439], [4.465, 9.826, 17.201], [10.26, 2.956, 9.0], [2.582, 0.539, 6.791], [6.294, 7.138, 6.849], [1.842, 0.46, 11.053], [7.734, 7.048, 6.168], [10.215, 8.358, 17.29], [7.174, 3.981, 12.404], [7.457, 5.085, 11.193], [6.082, 5.259, 10.333], [1.16, 6.588, 14.919], [1.879, 3.044, 11.484], [10.331, 5.324, 7.78], [4.651, 4.082, 13.382], [0.882, 5.108, 10.2], [8.742, 2.8, 9.549], [7.087, 10.288, 15.03], [3.7, 4.014, 6.101], [6.004, 8.766, 9.362], [7.198, 6.169, 18.686], [1.622, 7.71, 21.858], [5.119, 1.027, 23.386], [-0.129, 1.34, 21.559], [5.118, 3.834, 23.324], [9.913, 10.655, 19.033], [8.622, 2.46, 21.853], [0.071, 1.05, 14.918], [2.788, 7.072, 17.066], [1.619, 1.027, 23.381], [3.268, 6.603, 18.886], [1.564, 1.051, 16.404], [5.123, 9.087, 23.332], [5.122, 7.711, 21.862], [4.542, 5.092, 19.127], [1.654, 2.497, 19.814], [3.372, 10.376, 22.957], [3.281, 1.454, 18.336], [-0.127, 10.378, 22.955], [6.026, 1.912, 13.511], [3.371, 1.342, 21.566], [8.622, 6.275, 23.383], [5.117, 6.274, 23.385], [6.875, 9.119, 21.38], [1.085, 1.154, 18.459], [-0.129, 6.594, 21.563], [8.877, 3.98, 14.542], [5.207, 2.671, 19.737], [1.62, 6.274, 23.379], [3.371, 6.594, 21.563], [1.618, 3.834, 23.318], [6.871, 6.595, 21.57], [1.772, 10.145, 14.145], [3.365, 3.864, 21.368], [-0.131, 5.123, 22.948], [6.66, 10.292, 18.88], [-0.129, 9.114, 21.377], [8.758, 8.04, 19.763], [0.111, 8.745, 19.189], [3.367, 5.124, 22.949], [5.12, 2.46, 21.856], [4.271, 2.71, 16.246], [1.625, 7.374, 19.725], [6.873, 10.377, 22.961], [8.092, 2.851, 19.528], [1.62, 2.459, 21.85], [3.597, 0.955, 16.35], [1.624, 9.085, 23.327], [8.62, 3.836, 23.322], [-0.134, 3.865, 21.365], [0.47, 4.111, 16.963], [6.913, 8.351, 19.138], [8.924, 9.065, 16.012], [8.253, 7.42, 15.002], [6.869, 3.868, 21.37], [6.871, 1.345, 21.572], [8.623, 9.086, 23.335], [7.321, 8.352, 17.141], [3.429, 5.532, 14.913], [6.869, 5.125, 22.954], [6.634, 4.228, 19.235], [3.394, 3.358, 19.222], [4.314, 10.493, 14.642], [8.626, 1.028, 23.383], [7.467, 6.111, 16.643], [7.193, 4.82, 14.917], [9.327, 5.017, 16.373], [0.17, 7.521, 12.666], [10.268, 2.655, 17.9], [3.38, 9.118, 21.376], [4.846, 7.926, 19.522], [8.622, 7.713, 21.863], [9.941, 5.118, 13.391], [5.603, 8.73, 15.634], [2.143, 4.628, 18.076], [0.282, 1.301, 12.895], [1.282, 1.811, 11.948], [4.304, 6.536, 12.49], [9.689, 9.669, 14.189], [8.509, 1.942, 14.263], [5.613, 6.59, 16.153], [0.506, 9.59, 12.471], [0.224, 3.11, 15.233], [4.047, 10.136, 19.299], [8.231, 1.2, 18.318], [5.19, 4.444, 15.597], [3.792, 5.424, 13.355], [6.643, 4.104, 17.271], [9.32, 0.527, 16.436], [8.196, 8.055, 12.987], [3.447, 4.888, 10.523]]}, "run_times": ["melt and quench of 2 cells with the learned potential PET-MAD, 64 runs (163 atoms): 3,358 to 9,322 s each on 4 vCPUs (AMD EPYC).", "r²SCAN relaxation in VASP, 128 runs (163 atoms): 1,114 to 22,033 s each on 16 vCPUs (AMD EPYC, Intel Xeon).", "HSE06 single point in VASP, 4 runs (163 atoms): 1,211 to 2,397 s each on 16 vCPUs (AMD EPYC, Intel Xeon)."]}